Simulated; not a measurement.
{"formula": "CaMoO4", "space_group": "I4_1/a", "property": "point defect", "of": {"defect": "interstitial O"}, "method": {"name": "r²SCAN supercell at one k-point, searched from several starting structures in PBEsol, relaxed in VASP, given its energies by single points in our DFT code, corrected for its size, and set against HSE06's band edges, with VASP's changes of energy in a larger supercell of 144 atoms", "program": "VASP 6.6.1 for the supercells' structures, with our DFT code for their energies, our DFT code for the band edges and the permittivity, and pydefect 0.10.1 for the correction", "known_error": "This sort of defect wasn't checked systematically, but donors' levels deeper than 0.1 eV were 0.4 eV from measured ones on average, and anion vacancies' 0.6 eV; formation energies were 0.5 eV off for Schottky and Frenkel pairs, nearly all in halides, and a like calculation of neutral oxygen vacancies was 0.8 eV off; those tests had no larger supercell. All those tests but the oxygen vacancies' had VASP's energies for the supercells, and not our DFT code's. The cells weren't relaxed again in our DFT code, which would usually change the energies only slightly."}, "notes": ["Charges from +2 to −2 were calculated, in a supercell of 60 atoms whose images lie 10.0 Å apart. There, at one mean-value k-point, away from Γ, VASP relaxed 25 defect structures with PBEsol, and then, with r²SCAN, the best at each charge that the defect held. A relaxation stops, often at its first step in the second functional, once it is predicted to gain under 4 meV more in the first or 8 meV in the second, and that gain is counted. One that runs out of steps may have up to 50 meV left. The size correction (after Kumagai and Oba) uses a static permittivity of 9.5 to 11.6 by axis.", "The remaining notes are on the crystal's structure and ground state.", "In a wide-gap oxide of Ti, V, Nb, Ta, Mo or W, the gap in r²SCAN is typically 0 to 15% below the measured edge of absorption, by our tests."], "caution": "Some of these results are doubtful; see the notes after them.", "values": {"host_band_gap_eV": 4.88, "stable_charges": [2, 1, 0, -2], "further_charges_may_be_stable": true, "transition_levels": [{"charges": "+2/+1", "above_valence_band_eV": 0.35, "below_conduction_band_eV": 4.54}, {"charges": "+1/0", "above_valence_band_eV": 1.24, "below_conduction_band_eV": 3.64}, {"charges": "0/-2", "above_valence_band_eV": 3.09, "below_conduction_band_eV": 1.79}], "formation_energy_with_fermi_level_at_valence_band_top_eV": {"+2": 1.14, "+1": 1.49, "0": 2.73, "-2": 8.9}, "formation_energy_with_fermi_level_in_mid_gap_eV": 2.73, "growth_for_these_energies": {"favours_the_defect": "most", "chemical_potentials_from_elements_at_0_K_eV": {"O": -1.1}, "in_equilibrium_with": ["O₂ gas at 1000 K and 1 bar"]}, "opposite_growth": {"chemical_potentials_from_elements_at_0_K_eV": {"O": -3.29}, "in_equilibrium_with": ["solid CaMo₅O₈", "solid Ca₈Mo₇O₂₀ from the Materials Project"], "adds_to_formation_energy_eV": 2.19}, "unpaired_electrons": {"+2": 0, "+1": 1, "0": 0, "-2": 0}}, "structure": {"origin_choice": 2, "cell": {"a": 5.226, "c": 11.382}, "sites": [["Ca", "4a", 0, 0.25, 0.125], ["Mo", "4b", 0, 0.25, 0.625], ["O", "16f", 0.1505, 0.0075, 0.7098]], "relaxed_in": "r²SCAN", "starting_structure": "a measured one from the Crystallography Open Database"}, "ground_state": {"method": "r²SCAN", "program": "our DFT code", "energy_above_hull_meV_per_atom": 0, "magnetic_order": "none"}, "notes_on_the_results": {"notes": ["Aligned by the mean electrostatic potential, HSE06's valence-band top lies 0.70 eV below r²SCAN's, and its conduction-band bottom 0.38 eV above r²SCAN's, whose gap is 3.80 eV with the supercell's settings. Unless it is said below, a deep level stays put while those edges move, so its depth changes by that edge's shift.", "The formation energies and levels are from single points in our DFT code with r²SCAN, at the same k-point, on the structures that VASP relaxed: the perfect cell's and the defect's at charges of +2, +1, 0, −1 and −2, and also as the trapped hole distorts it. The elements' energies are our DFT code's too, as the chemical potentials are. The structures, the spins, the orbitals that decide which states count, the changes in the larger supercell and the relaxation that follows a capture are VASP's. So are r²SCAN's own gap and band edges above, and the energy by which the perfect crystal traps a carrier, which therefore compares only roughly with the energies here.", "With r²SCAN, VASP also relaxed the states that are stable or nearly so in a larger supercell, of 144 atoms whose images lie 12.5 Å apart, and corrected them likewise. That changed their energies by −0.02 eV at +2, 0.00 eV at +1, −0.03 eV at 0, −0.05 eV at −1, −0.05 eV at −1 with the hole trapped and −0.17 eV at −2. The results include those changes, while the structures, the relaxation that follows a capture and any other state's energy are the first cell's. Counting from the valence-band top, the first cell alone gave (+2/+1) at 0.32 eV; (+1/0) at 1.27 eV; (0/−1) at 3.15 eV; (−1/−2) at 3.17 eV.", "The level (0/−2) takes more than one electron at once, but there the charge −1 lies 0.04 eV higher with its hole self-trapped (and its self-interaction taken out), so near that a negative U isn't shown.", "At a charge of −2, it has 2 Mo at 2.01 to 2.07 Å, 3 O at 2.37 to 2.43 Å and 1 Ca at 2.38 Å. At a charge of 0, it has 1 O at 1.50 Å. At a charge of +1, with one unpaired electron and 75% of the atoms' spin on two O, it has 1 O at 1.35 Å. At a charge of +2, it has 2 O at 1.41 to 1.56 Å.", "From its element at 0 K, whatever else that would form, it costs 1.10 eV less.", "The following capture's numbers are only for information, and aren't settled, since one of its two states is never stable. At a charge of −1 the defect can capture an electron from the conduction-band bottom, which frees 1.83 eV. The atoms then move, by 3.8 amu^½ Å in mass-weighted distance, and give 1.39 eV to phonons, so the emission peaks at 0.44 eV. Of that relaxation, 0.34 eV is the correction for the cell's size, mostly for the ions' polarisation beyond it. The motion and its forces are only those within the cell. By the forces that set off that motion, the phonons' mean energy is 57 meV, and so the Huang–Rhys factor is 24. That makes the band 0.66 eV wide at half its height in the cold, and 0.74 eV at 300 K. The two states' parabolas cross 0.03 eV up, which is the classical barrier to capture without light. Any error in HSE06's gap passes into these energies. This capture is at the level (−1/−2), 3.05 eV above the valence-band top and 1.83 eV below the conduction-band bottom. That isn't among the levels above, since the state at a charge of −1 misses being stable by 0.04 eV where it comes nearest. In that state the hole traps itself. It is shared by two O, which close from 2.37 to 2.09 Å and hold 46% and 35% of its orbital.", "With the Fermi level at the valence-band top, the formation energy is 5.85 eV at a charge of −1. By these runs that charge is never stable.", "O₂ is taken as no richer than at 1000 K and 1 bar, and all else is at 0 K. With the Fermi level less than 0.43 eV below the conduction-band bottom its energy is below zero, so it would form until it had pushed the Fermi level back.", "The level (+2/+1) lies inside r²SCAN's own valence band, and would leave the gap if it moved with that edge to HSE06's. By this method, the last hole at a charge of +2 is bound hardly more deeply, if at all, than one that traps itself in the perfect crystal, which gains 0.41 eV with its self-interaction avoided. So it may belong or pass to the host, and that charge may not be stable. Each charge's spin was chosen at a k-point that splits degenerate levels, and in PBEsol unless another came close there, so a higher one may be the true one. Only its likeliest places were calculated, so a lower one may have been missed. Only the nearest neighbours are listed, so longer bonds may be left out. In such a compound of Mo, HSE06's gap may be too wide as well as too narrow, and the levels' depths err with it. The edges' error also passes into the formation energies of charged states, and of those with a shallow or localised carrier.", "The remaining notes are on the crystal's structure and ground state.", "Learned potentials relaxed some other structures of this formula and put them higher, and DFT didn't calculate them, so one may still be lower."]}, "run_times": {"this_property": ["Our DFT code, r²SCAN single point, 8 runs: from 8 s (12 atoms, 75 k-points) to 47 s (61 atoms, 1 k-point, spin-polarised, charged cell) on 4 vCPUs, summing to 3.4 min.", "Our DFT code, HSE06 single point with band energies (12 atoms, 32 k-points, bands at 2 k-points): 21 s on 16 vCPUs (AMD EPYC).", "Our DFT code, r²SCAN single point with band energies, 2 runs (12 atoms, 128 k-points): 6 s (bands at 4 k-points) and 9 s (bands at 15 k-points) on 4 vCPUs.", "Our DFT code, r²SCAN DFPT Γ-point phonons, permittivity and Born charges with their ground state (12 atoms, 75 k-points, further k-points of its own for the field's response): 16 s on 16 vCPUs (AMD EPYC).", "pydefect, finite-size charge corrections, 36 runs: 1 to 4 s each on 4 vCPUs, summing to 85 s.", "Its runs, timed or not, include those on the perfect crystal, and any on an element, but not those behind its hull of competing phases."]}}